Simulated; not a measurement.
{"formula": "Sr6IrZn2", "space_group": "P2_1/c", "property": "relaxed structure and formation energy", "method": {"name": "r²SCAN", "program": "our DFT code", "known_error": "On alloys and other crystals with few anions or none in our tests, it missed measured formation enthalpies by 0.05 eV per atom and volumes by 1.5% on average. Its competing phases and elements may have used any of our builds. Put on one zero, their energies agreed within 0.13 meV per atom in nine of ten, but about one magnetic run in fifty ended in another state."}, "notes": ["The values with spin–orbit coupling rest on a further run, with no atom moved and the spins started along c. All the others leave it out. In our tests on six compounds, our DFT code and VASP differed by 0.01 eV per atom on average in the coupling's effect on the formation energy.", "The hull is built from a list of measured and predicted phases of these elements, in the same method. Most of those were relaxed by a learned potential and then loosely by DFT, which in a few left the potential's cell as it was.", "In our tests the cohesive energies of 22 transition metals missed by 0.4 eV per atom on average, and a compound carries its elements' errors in proportion.", "The states at the Fermi level are averaged over about 0.1 eV.", "A label such as Sr1 counts that element's sites, in the structure's order.", "The formation energy is relative to fcc Sr (ferromagnetic in r²SCAN, unlike the real metal; the moments lower that metal by about 8 meV per Sr atom), fcc Ir and hcp Zn.", "Our list of phases has no other structure of this formula, so none was compared."], "caution": "Some of these results are doubtful; see the notes after them.", "structure": {"cell": {"a": 7.42, "b": 8.487, "c": 13.434, "beta": 123.74}, "sites": [["Sr", "4e", 0.1106, 0.034, 0.2431], ["Sr", "4e", 0.2178, 0.6936, 0.0614], ["Sr", "4e", 0.389, 0.1665, 0.0629], ["Ir", "2a", 0, 0, 0], ["Zn", "4e", 0.2954, 0.1137, 0.7431]], "relaxed_in": "r²SCAN", "before_relaxation": {"source": "a guess, made by putting other elements into a known structure and scaling its cell", "space_group": "P2_1/c", "cell": {"a": 7.479, "b": 8.641, "c": 13.155, "beta": 123.73}, "sites": [["Sr", "4e", 0.1288, 0.0266, 0.2474], ["Sr", "4e", 0.2115, 0.7023, 0.0571], ["Sr", "4e", 0.3761, 0.1633, 0.0553], ["Ir", "2a", 0, 0, 0], ["Zn", "4e", 0.2964, 0.1125, 0.7453]]}}, "values": {"formation_energy_eV_per_atom": -0.144, "energy_above_hull_meV_per_atom": 66, "cohesive_energy_eV_per_atom": 2.46, "band_gap_eV": 0.0, "states_at_fermi_level_per_eV_per_atom": 0.64, "unenhanced_sommerfeld_coefficient_mJ_per_K2_per_mol_of_atoms": 1.52, "density_g_per_cm3": 4.01, "volume_Å3_per_atom": 39.08, "magnetic_order": "ferromagnetic", "kind_of_order_is_decided_in_this_method": true, "net_moment_μB_per_formula_unit": 0.33, "formation_energy_with_spin_orbit_eV_per_atom": -0.128, "band_gap_with_spin_orbit_eV": 0.0, "dimensions_of_bonding": 3, "is_polar": false, "nearest_neighbours_Å": {"Sr–Ir": 2.89, "Sr–Zn": 3.29}, "neighbours": {"Sr1": "1 Ir at 2.91 Å and 2 Zn at 3.29 and 3.36 Å", "Sr2": "1 Ir at 2.93 Å and 3 Zn (1 at 3.40, 1 at 3.48 and 1 at 3.79 Å)", "Sr3": "1 Ir at 2.89 Å and 3 Zn (1 at 3.34, 1 at 3.42 and 1 at 3.98 Å)", "Ir": "6 Sr (2 at 2.89, 2 at 2.91 and 2 at 2.93 Å) [octahedron]", "Zn": "8 Sr at 3.29 to 3.98 Å"}, "lowest_mixture_of_other_formulas": [{"formula": "Sr6Ir", "space_group": "Pnma", "share_of_atoms": 0.467, "formation_energy_eV_per_atom": -0.158, "structure_is_from": "Alexandria"}, {"formula": "SrZn", "space_group": "Pnma", "share_of_atoms": 0.267, "formation_energy_eV_per_atom": -0.201, "structure_is_from": "the Materials Project"}, {"formula": "Sr3IrZn2", "space_group": "Pnma", "share_of_atoms": 0.267, "formation_energy_eV_per_atom": -0.308, "structure_is_from": "Alexandria"}], "energy_above_that_mixture_meV_per_atom": 66}, "notes_on_the_results": {"notes": ["DFT reaches this structure both by itself and after a learned potential has taken the relaxation's first steps. No distortion of lower symmetry was looked for, except any that an order of spins or orbitals brings, so the crystal may be unstable against one.", "DFT often gives a metal weak moments that the real one lacks, so this one's may not be real.", "Its states at the Fermi level have no value with spin–orbit coupling, since the ground state and the further runs with it and without it don't all have the same net moment, which may or may not be the coupling's doing."]}, "run_times": {"relaxation_and_ground_state": ["The learned potential PET-MAD, first guess at the structure, which DFT may not use (18 atoms): 13 s on 4 vCPUs (AMD EPYC).", "Our DFT code, r²SCAN single point, 2 runs (18 atoms, 18 k-points, spin-polarised): 2.7 to 4.3 min each on 4 vCPUs (Intel Xeon).", "Our DFT code, r²SCAN single point, 19 runs (light settings): from 11 s (18 atoms, 48 k-points) to 9.7 min (36 atoms, 32 k-points, spin-polarised) on 16 vCPUs (Intel Xeon), summing to 47 min.", "Our DFT code, r²SCAN relaxation, 9 runs (18 atoms): from 29 s (60 k-points, 5 steps) to 4.1 min (140 k-points, spin-polarised, 2 steps) on 16 vCPUs (Intel Xeon), summing to 19 min.", "Our DFT code, r²SCAN single point with band energies (18 atoms, 140 k-points, bands at 119 k-points, spin-polarised): 7.0 min on 16 vCPUs (Intel Xeon).", "Our DFT code, r²SCAN single point with density of states (18 atoms, 36 k-points, 288-point k-mesh for the density of states, spin-polarised): 96 s on 16 vCPUs (Intel Xeon).", "Our DFT code, r²SCAN+SOC single point with density of states (18 atoms, 36 k-points, 288-point k-mesh for the density of states): 5.4 min on 16 vCPUs (Intel Xeon).", "Together these used 22 vCPU-hours."]}}